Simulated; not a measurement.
{"formula": "K2NaI3", "space_group": "Immm", "property": "effective masses", "method": {"name": "r²SCAN+rVV10 without spin–orbit coupling or phonons, as the bare bands' conductivity masses, averaged over each edge's carriers at 300 K", "program": "The DFT code and BoltzTraP2 26.3.1", "known_error": "In our tests against HSE06 with spin–orbit coupling, r²SCAN's mean masses were 8% off for the electrons of 12 semiconductors and 13% off for the holes of nine, which were mostly too light."}, "notes": ["A carrier's mass is the harmonic mean over directions.", "The distance to the next band is the least at one k-point, among the states within 0.1 eV of the edge.", "Spin–orbit coupling on its heavy atoms can change the masses markedly.", "The remaining notes are on the crystal's structure and ground state.", "The gap of a halide in r²SCAN+rVV10 is typically 25 to 35% too narrow, by our tests.", "With spin–orbit coupling a gap in r²SCAN+rVV10 is usually too narrow, so it needn't be nearer the real one than the gap without."], "values": {"electron_mass_mₑ": 0.33, "electron_masses_by_direction_mₑ": {"along a": 0.32, "along b": 0.33, "along c": 0.34}, "electron_density_of_states_mass_mₑ": 0.32, "effective_density_of_conduction_states_at_300_K_per_cm3": 4.6e+18, "conduction_bottom_at": "Γ", "distance_to_the_next_conduction_band_eV": 1.54, "hole_mass_mₑ": 2.1, "hole_masses_by_direction_mₑ": {"along a": 1.5, "along b": 2.4, "along c": 3.2}, "hole_density_of_states_mass_mₑ": 2.6, "effective_density_of_valence_states_at_300_K_per_cm3": 1e+20, "valence_top_at": "Γ", "distance_to_the_next_valence_band_eV": 0.0}, "structure": {"cell": {"a": 4.772, "b": 6.858, "c": 14.501}, "sites": [["K", "4i", 0, 0, 0.3295], ["Na", "2a", 0, 0, 0], ["I", "2d", 0.5, 0, 0.5], ["I", "4j", 0.5, 0, 0.1524]], "relaxed_in": "r²SCAN+rVV10", "starting_structure": "a calculated one from the Alexandria database"}, "ground_state": {"method": "r²SCAN+rVV10", "program": "dft", "energy_above_hull_meV_per_atom": 14, "magnetic_order": "none"}, "run_times": {"this_property": ["r²SCAN+rVV10 single point with band energies, 3 runs (6 atoms, 48 k-points): from 13 s (bands at 48 k-points) to 25 s (bands at 66 k-points) on 4 vCPUs (Intel Xeon), summing to 59 s.", "r²SCAN+rVV10 single point with band energies, 3 runs (6 atoms, 48 k-points): from 5 s (bands at 154 k-points) to 13 s (bands at 320 k-points) on 16 vCPUs, summing to 24 s.", "BoltzTraP2, band interpolation and Boltzmann transport (6 atoms, 7 bands, 335 irreducible k-points): 13 s on 4 vCPUs (AMD EPYC).", "Together these used 11 vCPU-minutes."]}}